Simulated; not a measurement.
{"formula": "BaCuScTe3", "space_group": "P2_1/m", "property": "refractive index and optical absorption", "method": {"name": "r²SCAN+rVV10 by independent particles, moved to HSE06's gap, without excitons, local fields, phonons or spin–orbit coupling", "program": "dft", "known_error": "In our tests on 54 crystals with direct gaps over 1.2 eV, it missed the refractive index measured below the gap by 3% on average, while Abbe numbers were about a quarter too high, and absorption near the edge was often only half the measured."}, "notes": ["The onsets share the error of HSE06's gap. In our tests on 80 compounds of Cu or Ag, HSE06 missed the measured gap by 0.35 eV on average, and was usually too narrow.", "The remaining notes are on the crystal's structure and ground state.", "r²SCAN+rVV10 puts Cu's and Ag's filled d levels too high, so such a compound's gap is typically 0.6 to 1.1 eV too narrow, and can close."], "caution": "Some of these results are doubtful; see the notes after them.", "values": {"refractive_index_at_long_wavelengths": 2.93, "electronic_permittivity": 8.6, "refractive_index_at_589_nm": 3.74, "refractive_index_at_589_nm_by_polarisation": {"at 36° from c": 3.17, "along b": 3.83, "at 52° from a": 4.16}, "birefringence_at_long_wavelengths": 0.24, "birefringence_at_589_nm": 0.988, "abbe_number": null, "onset_of_direct_absorption_at_1_per_μm_eV": 1.51, "onset_above_band_gap_eV": 0.71, "onset_of_direct_absorption_at_10_per_μm_eV": 2.15, "direct_absorption_at_589_nm_per_μm": 6.9, "efficiency_of_an_ideal_solar_cell_0.5_μm_thick_by_direct_absorption_percent": 15.7}, "structure": {"cell": {"a": 9.044, "b": 4.304, "c": 9.706, "beta": 106.3}, "sites": [["Ba", "2e", 0.3017, 0.25, 0.248], ["Cu", "2e", 0.4276, 0.25, 0.9193], ["Sc", "2e", 0.8244, 0.25, 0.3457], ["Te", "2e", 0.3888, 0.25, 0.6352], ["Te", "2e", 0.7284, 0.25, 0.0362], ["Te", "2e", 0.9548, 0.25, 0.6603]], "relaxed_in": "r²SCAN+rVV10", "starting_structure": "a calculated one from the Open Quantum Materials Database"}, "ground_state": {"method": "r²SCAN+rVV10", "program": "dft", "energy_above_hull_meV_per_atom": 19, "magnetic_order": "none"}, "notes_on_the_results": {"notes": ["Every transition is moved up by 0.47 eV, which makes the least direct gap 0.80 eV, as in HSE06. That is also its band gap.", "The transition across r²SCAN+rVV10's least direct gap, at Γ, is forbidden or nearly so: its Kane energy 2|p|²/m is under 0.01 eV. The first transition at that point whose mean Kane energy is 1 eV or more lies 1.46 eV higher.", "Direct absorption that is under 1 per μm, but can still matter in a thick piece, begins at the least direct gap of 0.80 eV.", "Some polarisation reaches 1 per μm at 1.22 eV, and at 1.86 eV all of them do, a spread of 0.64 eV. The first polarisation lies along b and the last at 17° from a, 90° apart. In between, the strongest absorption falls back to 1.7 per μm, at 1.50 eV.", "Up to 8 eV, the mean ε₂, smoothed by 0.1 eV, has peaks of 7.4 at 2.6 eV, 9.7 at 4.2 eV and 9.3 at 5.1 eV.", "Light of 589 nm lies above the direct gap, so the index there is the real part of a complex one, which we haven't tested and which can change fast with the wavelength. The mean index doesn't rise from 656 nm to 486, where it is 3.46 and 3.40, so it has no Abbe number.", "Sunlight (AM1.5G) offers 54.4 mA/cm² above the band gap of 0.80 eV, of which a film 500 nm thick on a mirror, with no reflection at its front, absorbs 33.6. With only the radiative loss of a perfect absorber with that gap, a film's efficiency would be 15.7%. That is as uncertain as the absorption near the edge.", "The shift exceeds the gap that it corrects, so the strength of the absorption near the edge is uncertain. If p, d or f levels of Te form a band edge, spin–orbit coupling mixes them, which can brighten a weak or forbidden transition, though not one that parity forbids, and can shrink the spread between polarisations.", "Spin–orbit coupling, which is left out, narrows the least direct gap by 0.16 eV, and may move the onsets by as much. The absorption at 589 nm could then be much stronger.", "The remaining notes are on the crystal's structure and ground state.", "The crystal's relaxation moved far from the starting structure.", "The crystal lies 19 meV per atom above another structure of this formula, one from OQMD in space group Cmcm."]}, "run_times": {"this_property": ["HSE06 single point with band energies (12 atoms, 48 k-points, bands at 4 k-points): 54 s on 16 vCPUs (Intel Xeon).", "HSE06 single point (12 atoms, 48 k-points): 33 s on 16 vCPUs (Intel Xeon).", "r²SCAN+rVV10 single point with independent-particle optics (12 atoms, 80 k-points, 172 bands, k·p interpolation between the k-points): 3.8 min on 4 vCPUs (Intel Xeon).", "r²SCAN+rVV10 single point with independent-particle optics (12 atoms, 80 k-points, 1 k-point for the optics, 37 empty bands): 93 s on 4 vCPUs (Intel Xeon).", "Together these used 45 vCPU-minutes."]}}